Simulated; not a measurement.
{"film": "amorphous InGaZnO₄ (cooled at 3 K/ps)", "defect": "one added H", "series": "Added H atoms in amorphous InGaZnO₄ (cooled at 3 K/ps), from site to site", "method": "Plane-wave PAW DFT in our DFT code, at the one k-point (¼, ¼, ¼) and at the film's own fixed lattice. r²SCAN found the structures, with the middle of a smooth cutoff at 330 eV in the searches and then at 540 eV. HSE06, DD-PBE0 and HISS are single points at those structures, at 510 eV. DD-PBE0 has 1/ε∞ = 0.275 of exact exchange, by the film's calculated ε∞, and HISS is a double range-separated hybrid. An even number of electrons was relaxed without spin, and then tested for a lower magnetic state in r²SCAN, but in the hybrids only at saddles with a narrow gap. \"HSE06, relaxed\" is no single point, but has each structure converged again in HSE06. At each charge DFT relaxed starting structures about the site, and for a full shell that stayed there a learned potential proposed more. The lowest form at the site was taken, which needn't be the lowest in the cell. Where hops were searched, it then settled, step by step, into any lower minimum that it reaches with its electrons kept, either over less than 0.2 eV or, if that minimum is no hop away, by a way no higher than its lowest hop. Values are for the settled form unless they say otherwise. H was searched throughout one sphere, of radius 3.5 Å about an O, so its forms lie at different places. At +1 it's a hydroxyl. At −1 it was searched as H⁻ on metal, and separately as a hydroxyl beside two electrons that metals trap within 4.2 Å of the H, and a level takes the lower of those in each method unless it says otherwise. That second search mostly began by drawing two metals together as the O between them made way. It had no learned potential, hops or settling, so how fast its form arises is unknown, and charge 0 wasn't started from it. A formation energy has the Fermi level at the conduction edge, counts O from ½O₂ and H from ½H₂ at rest, and has Kumagai and Oba's correction for a charge's images. A level (q/q′) is the Fermi level at which those charges tie. Levels are counted from the same method's conduction edge in the perfect cell, with its atoms at rest, so a negative one is in the gap and a positive one in the band. That edge is at Γ, from a 2×2×2 mesh. Electrons that spread over more than a quarter of the atoms are the band's, and give no value. Atoms' shares and charges, lengths and harmonic wavenumbers are r²SCAN's. A free energy adds the ideal gas and three modes for each atom that comes or goes, and no other change in the film's vibrations or edges. To see whether the glass itself had relaxed, each full shell's form was undone, with any missing O put back in the best of up to 25 holes. A form one hop away wasn't, and may include such a gain. It's the end of one of the lowest few hops, and others may end lower. In, Ga and Zn count as bonded to O within 2.65, 2.35 and 2.5 Å, and to H within 2.45, 2.2 and 2.25. A bond to O is broken or made if it passes that by 0.15 Å on both sides. Coordinates are in Å from the O, the vacant site, the H or the middle of two H.", "film's_making": "The film is modelled by 8 cubic, periodic and stoichiometric cells of 168 atoms, with no surface and no hydrogen of their own. A learned potential cooled each from a melt, at 3 K/ps from 1,900 to 700 K, at no pressure. r²SCAN relaxed the cells to zero pressure, though a cube keeps a shear stress of about 1 GPa, and aged them: it put a vacancy (neutral, and +2) or a proton at each O, or a hydride beside each metal atom, relaxed, undid that and relaxed again, and kept any form that was over 0.04 eV lower with no O–O or metal–metal bond. A wider search can still find lower ones. A sputtered or ALD film isn't made so, and its structure may differ.", "known_errors": "At 34 sites r²SCAN's search was repeated with twice the effort and another seed. Of their 60 forms, 49 kept their energy within 0.05 eV. Seven came out lower, by up to 0.4 eV (about 30% of r²SCAN's gap), and four higher, by up to 0.75. Forms in five compositions were relaxed again in cells eight times as large, in r²SCAN at the lower cutoff and with no new search. Some bare vacancies then gave their electrons to the band, and fell by 0.4 to 1.5 eV (30% of r²SCAN's gap or more), so the small cell can hold forms that a film wouldn't. They were all three neutral ones whose filled level lay within 0.3 eV of the conduction edge, three of 13 from there to 0.7, and seven of nine at +1 within 0.6, but none of 13 deeper forms. With electrons kept at the defect, 39 levels moved by 0.05 eV (root mean square; 4% of that gap), and 81 formation energies by 0.06, but 20 others, in which more than five atoms move over 0.5 Å, by 0.18 (15%). At the same structures, 16 r²SCAN levels differed in VASP by 0.04 eV, and 40 formation energies by 0.07 (root mean squares; 3 and 5% of the gap). From each method's conduction edge, 29 levels lay on average 0.57 eV higher in r²SCAN than in the RPA with G₀W₀'s edge, and 0.40 higher in HSE06 (19 and 14% of G₀W₀'s gap). DD-PBE0's and HISS's differed from the RPA's by 2 and 5% of it (root mean squares), though their gaps are 17% wider. Those tests were made before the hydroxyl was searched at −1. With about twice the starts its energy stayed within 0.05 eV at 17 of 24 sites, fell at six, by up to 0.3 eV (about 25% of r²SCAN's gap), and rose at one, by 0.4. A site then also starts from the whole cell's other minima, which lowered about one in eight, by a median of 0.3 eV and up to 1.2. Others may be missed by as much. In cells eight times as large, 20 forms with two electrons trapped beside one H were relaxed again too. Five of the nine whose filled level lay over r²SCAN's conduction edge or within 0.3 eV of it gave them to the band, but none of 11 deeper ones. With their electrons kept, their levels moved by 0.05 eV (root mean square; 3% of r²SCAN's gap). With the hydroxyl, 13 r²SCAN levels differed in VASP by 0.02 eV (2% of the gap), and 11 lay on average 0.57 eV over the RPA's, HSE06's 0.36 over, DD-PBE0's 0.04 under and HISS's 0.06 over (19, 12, 1 and 2% of G₀W₀'s gap). The correction for images puts its whole charge at the H, which by a model of two point charges lowers its level by about 0.02 eV.", "lab_check": "We found no measured thermodynamic level or formation energy of this defect in an amorphous film, so those and their trends with composition are unchecked. r²SCAN and HSE06 make H a shallow donor in crystalline ZnO, In₂O₃ and β-Ga₂O₃, as H or muonium is observed to be, while DD-PBE0 and HISS put its (+1/−1) level 0.3 eV under β-Ga₂O₃'s conduction edge. In dense amorphous InGaZnO₄ each method makes the lowest H⁺ stabler than the lowest H⁻ up to the conduction edge, in all eight cells, and in HSE06 no neutral atom was stable at any of 58 sites, as measured carriers and muons imply. A hydroxyl beside two trapped electrons, which was searched after that check, is stabler than the cell's lowest H⁺ at the edge in one of them in DD-PBE0 and HISS, and in none in r²SCAN or HSE06. With no bar set, H⁻'s filled level there (at the 50 or so sites where it stood out from the valence band) was on average 27% shallower in HSE06 than a measured state that grows with H but may be OH's, and 3 to 6% deeper in HISS and DD-PBE0. Five of hydrogen's harmonic wavenumbers in crystalline ZnO and In₂O₃ were 5.3% from measured ones in r²SCAN (root mean square, with the stretches' anharmonicity taken out), which just misses our bar of 5%. HSE06's gap of amorphous InGaZnO₄ is 21% under measured ones, and DD-PBE0's and HISS's are 8 to 9% over.", "cell": {"atoms": "In24 Ga24 Zn24 O96", "side_Å": 12.88, "film's_density_g/cm³": 5.88}, "site": "cell 5, site 91, an O that was chosen at random, apart from its cell's others", "cell's_gap_eV": {"r²SCAN": 1.35, "HSE06": 2.49, "DD-PBE0": 3.43, "HISS": 3.4, "HSE06, relaxed": 2.57}, "calculated_static_permittivity_in_the_correction": 12.8, "charges": [{"charge": "+1", "starting_structures": "57, of which 14 went to another place or bonding", "hydrogen_is": "a hydroxyl", "hydrogen": [{"nearest_O_Å": 0.973, "next_O_Å": 2.37, "between_those_O_Å": 3.26, "nearest_O's_metals": "Zn at 2.05 Å (5 O), Zn at 2.08 Å (5 O), In at 2.34 Å (5 O)", "Bader_charge_e": 0.58}], "from_the_chosen_site_Å": 4.23, "film's_change": {"furthest_move": "Zn by 1.13 Å", "move_over_0.5_Å": "1 Zn and 1 O", "bonds_broken": "1 Zn–O", "bonds_made": "1 Zn–O"}, "atoms_within_3.5_Å_xyz": "H 0.00 0.00 0.00; O -0.15 -0.96 -0.05; O 1.20 1.96 -0.58; Zn -2.07 -1.15 -0.75; Zn -0.67 -1.75 1.80; In 2.09 -1.63 0.00; O -1.36 1.98 1.13; O 1.44 -1.25 2.07; Zn 0.54 2.50 1.25; Zn 0.59 -0.29 -2.96; O -1.30 -0.45 -2.72; O 2.05 -1.17 -1.98; O 0.47 1.47 3.00; Ga -2.13 1.06 2.51; O -3.27 0.41 -1.08; O -2.57 -2.16 0.87; Ga 1.88 0.32 2.92", "H's_wavenumbers_cm⁻¹": [3633, 911, 682], "formation_energy_eV": {"r²SCAN": -1.04, "HSE06": -0.83, "DD-PBE0": -0.44, "HISS": -0.46, "HSE06, relaxed": -0.78}, "of_which_the_images'_correction_in_r²SCAN_eV": 0.1}, {"charge": "0", "searched_without": "any start from the hydroxyl beside trapped electrons, which with one electron may be a form too, and the lowest", "starting_structures": "2, of which 2 gave electrons to the conduction band", "no_form": "r²SCAN found none here, and the hybrids weren't tried."}, {"charge": "−1", "searched_as": "H⁻ on metal", "starting_structures": "45, of which 5 went to another place or bonding and 12 gave electrons to the conduction band", "hydrogen_is": "H on metal", "hydrogen": [{"nearest_O_Å": 2.541, "its_metals": "Zn at 1.64 Å (3 O), Zn at 1.76 Å (4 O)", "Bader_charge_e": -0.42}], "from_the_chosen_site_Å": 1.44, "film's_change": {"furthest_move": "O by 1.22 Å", "move_over_0.5_Å": "1 O and 1 In", "bonds_broken": "1 In–O and 2 Zn–O", "bonds_made": "1 In–O and 1 Zn–O"}, "atoms_within_3.5_Å_xyz": "H 0.00 0.00 0.00; Zn -0.31 1.24 1.03; Zn -0.17 -1.31 1.16; O -1.80 0.31 -1.77; O -1.13 0.11 2.41; O 0.71 -2.51 -0.86; Ga 1.05 -1.27 -2.26; O 1.72 -1.57 1.64; O 2.81 0.00 -0.75; O 1.29 2.18 1.51; Ga -2.85 -0.57 -0.56; O -2.04 -2.14 -0.10; In -1.25 2.31 -1.68; O -1.58 2.65 0.41; O 1.35 0.48 -2.82; Ga 2.53 1.59 -1.65; O 1.09 2.88 -1.56", "H's_wavenumbers_cm⁻¹": [1491, 1095, 624], "highest_filled_Kohn–Sham_level_with_over_8%_on_H,_where_near_or_over_the_valence_edge_eV": {"r²SCAN": -1.01, "HSE06": -2.0, "DD-PBE0": -2.92, "HISS": -2.82, "HSE06, relaxed": -2.03}, "formation_energy_eV": {"r²SCAN": 1.39, "HSE06": 1.23, "DD-PBE0": 0.8, "HISS": 0.73, "HSE06, relaxed": 1.2}, "of_which_the_images'_correction_in_r²SCAN_eV": 0.08, "to_add_for_a_free_energy_eV": {"for its H, against 0.05 bar of H₂": {"100 °C": 0.31}}}, {"charge": "−1", "searched_as": "a hydroxyl beside two trapped electrons", "starting_structures": "92, of which 50 gave electrons to the conduction band, 14 went to another place or bonding and 3 trapped their charge elsewhere in the film", "hydrogen_is": "a hydroxyl", "hydrogen": [{"nearest_O_Å": 0.967, "next_O_Å": 2.33, "between_those_O_Å": 2.64, "nearest_O's_metals": "Ga at 1.91 Å (5 O), In at 2.31 Å (3 O)", "Bader_charge_e": 0.56}], "trapped_electrons": {"of_the_highest_filled_level": "In with 3 O has 28% (and gains 0.88 e), Zn with 4 O has 11% (and gains 0.21 e)", "closest_of_those_metals": "In–Zn at 2.77 Å, against 4.09 in the perfect film"}, "from_the_chosen_site_Å": 1.48, "film's_change": {"furthest_move": "In by 1.59 Å", "move_over_0.5_Å": "1 In, 2 O, 1 Zn and 1 Ga", "bonds_broken": "2 In–O, 1 Ga–O and 5 Zn–O", "bonds_made": "2 Ga–O and 2 Zn–O"}, "atoms_within_3.5_Å_xyz": "H 0.00 0.00 0.00; O -0.91 0.04 0.32; O 0.90 -1.16 1.80; Ga -1.15 -1.47 1.46; O 0.25 2.02 -1.45; In -0.99 2.35 0.26; O 0.49 -2.46 -0.70; O 2.60 -0.37 -0.63; Ga 2.00 -1.81 0.34; O -1.37 -0.56 -2.46; Ga -0.03 -1.78 -2.29; Zn 0.99 0.48 2.87; Ga 0.96 0.95 -2.77; O -0.41 1.83 2.48; O -2.79 -1.88 0.38; Zn -2.86 -1.20 -1.43", "H's_wavenumbers_cm⁻¹": [3720, 956, 517], "trapped_electrons'_Kohn–Sham_level_eV": {"r²SCAN": -0.46, "HSE06": -1.08, "DD-PBE0": -1.92, "HISS": -1.58, "HSE06, relaxed": -1.2}, "formation_energy_eV": {"r²SCAN": 1.28, "HSE06": 1.1, "DD-PBE0": 0.73, "HISS": 0.89, "HSE06, relaxed": 1.05}, "of_which_the_images'_correction_in_r²SCAN_eV": 0.12, "relaxed_at_+1,_in_r²SCAN_at_the_lower_cutoff": {"over_the_form_given_at_+1_eV": 1.02, "film's_furthest_atom_from_its_first_place_Å": 1.33}}], "level_(+1/−1)_from_the_conduction_edge_eV": {"r²SCAN": 1.16, "HSE06": 0.97, "DD-PBE0": 0.58, "HISS": 0.6, "HSE06, relaxed": 0.92}, "that_level_with_each_form_at_−1_eV": {"searched as H⁻ on metal": {"r²SCAN": 1.21, "HSE06": 1.03, "DD-PBE0": 0.62, "HISS": 0.6, "HSE06, relaxed": 0.99}, "searched as a hydroxyl beside two trapped electrons": {"r²SCAN": 1.16, "HSE06": 0.97, "DD-PBE0": 0.58, "HISS": 0.67, "HSE06, relaxed": 0.92}}, "stable_charge_at_the_conduction_edge,_before_any_hop": {"r²SCAN": "+1", "HSE06": "+1", "DD-PBE0": "+1", "HISS": "+1", "HSE06, relaxed": "+1"}, "those_methods_agree_on_it": true, "repeats": [{"method": "Exact exchange with RPA correlation in our DFT code, on r²SCAN's orbitals, with a screening cutoff of 200 eV and at the same k-point and structures. The program warns of so coarse a mesh, but in one InGaZnO₄ cell a 2×2×2 one moved a level and two barriers by under 0.01 eV (about 1% of a barrier). The gap and the edge are G₀W₀'s, on r²SCAN, with a 2×2×2 mesh and a screening cutoff of 100 eV, and the images' correction is r²SCAN's.", "cell's_gap_eV": 2.95, "level_(+1/−1)_with_the_first_form_at_−1,_from_the_conduction_edge_eV": 0.64}], "notes": ["At charge +1, it settled outside the places or the bonding that were searched, and the values are for where it went."], "note_on_the_runs": "A run of rough relaxations has up to four, with the time of all and the steps of the longest.", "run_times": ["rough r²SCAN relaxations of a search, in our DFT code, 34 runs (168 to 169 atoms): 42 to 622 s each on 8 vCPUs (AMD EPYC, Intel Xeon).", "relaxations with a learned potential, and not DFT, 2 runs (169 atoms): 6 to 7 s each on one shared H100.", "r²SCAN relaxation and single point, in our DFT code, 7 runs (168 to 169 atoms): 228 to 270 s each on 8 vCPUs (AMD EPYC, Intel Xeon).", "single points in HSE06, DD-PBE0, HISS, with the search for lower states, in our DFT code, 3 runs (168 to 169 atoms): 40 to 52 s each on one H200.", "HSE06 relaxation and single point, in our DFT code, 3 runs (168 to 169 atoms): 21 to 27 s each on one H200.", "r²SCAN force constants by finite differences, in our DFT code, 3 runs (169 atoms): 288 to 475 s each on 8 vCPUs (AMD EPYC).", "the molecule H₂ in each method, in our DFT code (2 atoms): 149 s on 8 vCPUs (AMD EPYC).", "rough r²SCAN relaxations of a search, in our DFT code, 25 runs (168 to 169 atoms): 186 to 3,145 s each on 4 vCPUs (AMD EPYC, Intel Xeon).", "single points in HSE06, DD-PBE0, HISS, with the search for lower states, in our DFT code (169 atoms): 53 s on one H100.", "HSE06 relaxation and single point, in our DFT code (169 atoms): 37 s on one H100.", "single point with r²SCAN, then GW, in our DFT code (168 atoms): 35 s on one H200.", "single point with r²SCAN, then the RPA, in our DFT code, 2 runs (169 atoms): 86 to 87 s each on one H200.", "single points in r²SCAN, HSE06, DD-PBE0, HISS, with the search for lower states, in our DFT code (168 atoms): 118 s on one H200.", "single points in HSE06, with the search for lower states, in our DFT code (168 atoms): 39 s on one H200."]}